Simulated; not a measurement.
{"formula": "BaGa3Ge", "space_group": "I4mm", "property": "optical response and colour of a metal", "method": {"name": "r²SCAN", "program": "dft", "known_error": "In our tests on 21 metals, its reflectance near 633 nm missed the measured one by 4 percentage points in the median, but by 19 to 28 in copper, TiN and AuAl₂, and in an earlier test by 38 in VN."}, "notes": ["The spectrum is that of independent particles, without local fields or spin–orbit coupling. The free electrons' damping isn't calculated, but taken as 0.1 eV. The transitions between bands are smeared by 0.1 eV, and their lifetimes, which would smooth peaks and dips, are left out.", "A reflectance is a flat surface's at normal incidence, and the colour is that of its mirror reflection in daylight. They and ε are means over polarisations. The film is free-standing and has that mean ε, and the sunlight is AM1.5G. The sphere is far smaller than the wavelength, and a value for a range is a mean over photon energy. The dip is the lowest clear local minimum from 390 to 750 nm, and its place is only rough.", "The lowest plasmon is taken as the first energy at which ε₁ rises through zero with an ε₂ under 2, or under 5 if that zero is sharp. The strongest peak of energy loss can lie far higher. Over 8 eV ε₁ often grazes zero, so the plasmon can be many eV wide, and another zero could have counted. Its energy hasn't been tested against measurement."], "values": {"unscreened_plasma_energy_of_free_electrons_eV": 4.66, "least_unscreened_plasma_energy_over_polarisations_eV": 1.88, "polarisation_of_plasmon_and_onset": "across c", "lowest_plasmon_eV": 12.39, "interband_onset_eV": null, "reflectance_percent": {"450 nm": 62, "550 nm": 59, "633 nm": 58, "650 nm": 57}, "permittivity_at_633_nm": {"ε1": 4.9, "ε2": 28}, "dip_in_reflectance": {"wavelength_nm": 720, "reflectance_percent": 56}, "interband_ε2": {"0.5 eV": 50, "0.75 eV": 49, "1 eV": 29, "1.25 eV": 26, "1.5 eV": 24, "2 eV": 28, "3 eV": 19, "5 eV": 6.2}, "colour_CIELAB": {"L*": 81, "a*": 1, "b*": -3, "C*": 3}, "sunlight_absorbed_by_an_opaque_piece_percent": 38, "daylight_through_a_10_nm_film_percent": 16, "width_of_hyperbolic_range_eV": 0.0, "absorption_of_a_small_sphere_in_water_um2_per_um3": {"400 to 700 nm": 11, "700 to 1350 nm": 4.2}, "mean_interband_ε2_from_800_to_2500_nm": 35}, "structure": {"cell": {"a": 4.696, "c": 10.278}, "sites": [["Ba", "2a", 0, 0, 0], ["Ga", "2a", 0, 0, 0.3687], ["Ga", "4b", 0, 0.5, 0.2484], ["Ge", "2a", 0, 0, 0.6211]], "relaxed_in": "r²SCAN", "starting_structure": "a calculated one from the Alexandria database"}, "ground_state": {"method": "r²SCAN", "program": "dft", "energy_above_hull_meV_per_atom": 38, "magnetic_order": "none"}, "notes_on_the_results": {"notes": ["The free electrons' plasma energy is 4.66 eV (5.5 across c and 1.9 along c). The plasmon is given for light polarised across c, where the crystal conducts best. With the transitions between bands, the lowest plasmon lies at 12.39 eV, where that polarisation's ε₁ rises through zero and ε₂, with the free electrons' part, is 0.31.", "Up to 8 eV, the mean ε₂ of the transitions between bands has local peaks of 52 at 0.6 eV and 28 at 2.0 eV. For light polarised across c, the ε₂ of the transitions between bands is already over 1 at 0.3 eV, the lowest energy that is looked at, so no onset is given. A clear window, in which it stays under 1 just above the plasmon, is looked for only where the plasmon lies under 5 eV.", "At 633 nm, by axis, ε is −1.4 + 24i across c and 18 + 34i along c.", "The absorption of a small sphere of it in water has no strong, clear peak between 0.5 and 5 eV, but rises to 74 μm² per μm³ by 5 eV. The sphere's plasmon needs ε₁ near −3.5 and a small ε₂.", "From 0.3 eV, the lowest energy that is looked at, to 2.49 eV, ε₁ is negative for one polarisation and positive for another. But to count as hyperbolic it has to be larger in size than ε₂ in both, and no such range is 0.05 eV wide. Within that stretch it comes nearest at 0.96 eV, where ε is −30 + 42i across c and 22 + 16i along c.", "The remaining notes are on the crystal's structure and ground state.", "The crystal's relaxation began in space group Imm2 with 5 atoms in the primitive cell, and ended within 0.03 Å of the higher symmetry of space group I4mm."]}, "run_times": {"this_property": ["r²SCAN single point with independent-particle optics (5 atoms, 600 k-points, 38 empty bands, k·p interpolation between the k-points): 5.3 min on 4 vCPUs (AMD EPYC)."]}}